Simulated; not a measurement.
{"formula": "HfTi3CN3", "space_group": "Pm-3m", "property": "orbital make-up of the electronic states", "method": {"name": "r²SCAN, with Löwdin's projections of the states", "program": "our DFT code", "known_error": "In our tests on 61 crystals, our DFT code and VASP agreed within 0.05 eV on a centre and 1 point on a share nine times in ten, but another choice of orbitals often changes a share by 10 to 60% of itself, and typically moves a centre by 0.1 eV, or by 0.3 for an early metal's d and 0.7 for a metal's p."}, "notes": ["Our DFT code projects the states on free atoms' orbitals, made orthogonal by Löwdin's method, and our own script averages over energy, so counts and shares are approximate.", "A shell's centre is the mean energy of the middle 80% of its filled states, over all its element's atoms, and its marks are the means around their 10% and 90% points. Its count includes its share of the bonds, so a formally empty shell has one too.", "What a shell has below the lowest energy that is counted, as in the 2s bands of N, O and F, is left out, so its count can be short.", "Energies are from the Fermi level, and states are counted down to −12 eV. A shell may have gaps between its marks, so its centre is a mean and needn't be a level. Weight in a distant band can pull a mark far out, and the centre too.", "Densities of states are of both spins, and are converged to about 5%, except beside narrow peaks and in dips. Those at the Fermi level are averaged over about 0.1 eV, so beside a steep edge they take in its tail.", "The rest of the states lies in shells that aren't named, such as most elements' outer s, or in no orbital, as between the atoms. Most metals' empty p shells aren't projected on, so their neighbours' counts and shares take in part of that weight.", "These states are calculated without spin–orbit coupling, which would split Hf 5d."], "structure": {"cell": {"a": 4.343}, "sites": [["Hf", "1a", 0, 0, 0], ["Ti", "3c", 0, 0.5, 0.5], ["C", "1b", 0.5, 0.5, 0.5], ["N", "3d", 0.5, 0, 0]], "relaxed_in": "r²SCAN", "starting_structure": "a calculated one, made by putting other elements into a structure from the Materials Project or the Crystallography Open Database and relaxing it with the learned potential PET-OMat"}, "values": {"filled_shells": {"Hf 5d": {"electrons_per_atom": 2.3, "centre_eV": -5.19, "lower_mark_eV": -7.2, "upper_mark_eV": -0.9}, "Ti 3d": {"electrons_per_atom": 2.5, "centre_eV": -3.81, "lower_mark_eV": -6.9, "upper_mark_eV": -0.5}, "C 2p": {"electrons_per_atom": 3.4, "centre_eV": -3.85, "lower_mark_eV": -6.0, "upper_mark_eV": -2.0}, "N 2p": {"electrons_per_atom": 4.2, "centre_eV": -5.45, "lower_mark_eV": -7.0, "upper_mark_eV": -3.6}}, "states_at_the_fermi_level_per_eV_per_atom": 0.36, "mean_states_per_eV_per_atom_in_ranges_from_the_fermi_level": {"−1.5 to 0 eV": 0.22, "−0.3 to 0 eV": 0.33, "0 to 0.3 eV": 0.39, "0 to 1.5 eV": 0.6}, "shares_at_the_fermi_level_percent": {"Ti 3d": 72, "Hf 5d": 10, "N 2p": 10, "C 2p": 5, "the rest": 2}, "states_at_the_fermi_level_per_eV_per_atom_of_its_element": {"Hf 5d": 0.3, "Ti 3d": 0.69, "C 2p": 0.14, "N 2p": 0.098}}, "ground_state": {"method": "r²SCAN", "program": "our DFT code", "energy_above_hull_meV_per_atom": 39, "magnetic_order": "none"}, "notes_on_the_results": {"notes": ["Within 1.5 eV of the Fermi level the density of states, per eV and atom and averaged over about 0.1 eV, is highest (0.90) at the upper end of that range. Within 1.5 eV of the Fermi level it is lowest (0.080) at the lower end of that range."]}, "run_times": {"this_property": ["Our DFT code, r²SCAN single point with density of states (8 atoms, 8×8×8 k-mesh, 15×15×15 k-mesh for the density of states): 13 s on 4 vCPUs (AMD EPYC)."]}}